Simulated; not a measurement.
{"formula": "Ge", "space_group": "P4_32_12", "property": "Pockels effect", "method": {"name": "r²SCAN perturbation theory for χ⁽²⁾, the Raman tensors, the Born charges and the vibrations at Γ, in a clamped cell at 0 K and at low optical frequency", "program": "The DFT code, with our own scripts for combining those by Veithen, Gonze and Ghosez's formula", "known_error": "In our tests on three crystals whose gaps in r²SCAN are under 1.5 eV, CdSe's r was 0.9 times the measured one, GaAs's 1.4 times, and CuCl's had the wrong sign."}, "notes": ["r is in Voigt's notation, with x, y and z along a, b and c. Symmetry gives the entries that aren't listed, and all change sign in the inverted crystal.", "Each largest value is over all polarisations of the light and directions of the field. The field's sense, which isn't given, is the one that makes r positive, and its parts' signs follow that.", "A field E changes the refractive index n by −n³rE/2.", "The remaining notes are on the crystal's structure and ground state.", "The measured crystal that matches it was made under high pressure, and may be only metastable at normal pressure.", "A real form can lie above another if it is made at high pressure or temperature. DFT can also misrank two forms, as r²SCAN puts rutile above anatase, and hcp Co above bcc."], "caution": "The crystal's structure or ground state is in some doubt; see the notes after the results.", "structure": {"cell": {"a": 5.948, "c": 7.09}, "sites": [["Ge", "4a", 0.0846, 0.0846, 0], ["Ge", "8b", 0.1272, 0.6692, 0.9944]], "relaxed_in": "r²SCAN", "starting_structure": "a measured one from the Crystallography Open Database"}, "values": {"largest_r_pm_per_V": 0.07, "largest_n3r_pm_per_V": 8.27, "largest_n3r_over_the_permittivity_along_the_field_pm_per_V": 0.29, "of_the_largest_r": {"light_polarised": "at θ = 45° from z, at any φ", "field": "at θ = 90° from z and at the light's φ plus 90°", "electrons_part_pm_per_V": 0.0, "ions_part_pm_per_V": 0.07, "clamped_permittivity_along_the_field": 28.5, "vibrations_that_give_most": [{"frequency_cm-1": 244, "part_pm_per_V": 0.1, "kinetic_energy": "100% on Ge"}, {"frequency_cm-1": 83, "part_pm_per_V": -0.06, "kinetic_energy": "100% on Ge"}, {"frequency_cm-1": 156, "part_pm_per_V": 0.04, "kinetic_energy": "100% on Ge"}]}, "r_pm_per_V": {"r41": -0.07}, "electrons_parts_pm_per_V": {"r41": 0.0}, "ions_parts_pm_per_V": {"r41": -0.07}, "refractive_indices_for_light_polarised": {"across c": 5.327, "along c": 4.692}}, "measured": ["Measured on Ge (Fd-3m): refractive index 4.0034 (at 9720 nm, 300 K).", "Measured on Ge (diamond, Fd-3m): refractive index 4 (300 K).", "Measured on Ge (Fd-3m): refractive index 4 (rounded).", "Measured on Ge (diamond, Fd-3m): refractive index 4 (298 K)."], "ground_state": {"method": "r²SCAN", "program": "dft", "energy_above_hull_meV_per_atom": 177, "magnetic_order": "none"}, "notes_on_the_results": {"notes": ["The electrons' response keeps r²SCAN's own gap, which is about 1.3 eV on its k-mesh, though a mesh can miss the band edges. The cell is clamped, as above its acoustic resonances, so the part that a piezoelectric strain adds is left out.", "The product n³r is largest for about the same light and field as r.", "The ratio of n³r to the clamped permittivity along the field is largest for about the same light and field as r.", "The remaining notes are on the crystal's structure and ground state.", "Another structure of this formula, a measured one (COD 9011999) in space group Fd-3m, lies 176 meV per atom below the crystal.", "At its size, the gap in r²SCAN is typically 20 to 40% too narrow, by our tests, and can be under half the real one."]}, "run_times": {"this_property": ["r²SCAN DFPT Raman tensors and χ⁽²⁾ with their ground state (12 atoms, 4×4×4 k-mesh, 648-point k-mesh for the density and further k-points of its own for the field's response): 31 min on 16 vCPUs (Intel Xeon).", "r²SCAN DFPT Γ-point phonons, permittivity and Born charges with their ground state (12 atoms, 150 k-points, further k-points of its own for the field's response): 1.9 min on 16 vCPUs (AMD EPYC).", "Together these used 8.8 vCPU-hours."]}}